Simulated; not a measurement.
{"formula": "FeNiSi", "space_group": "P-62m", "property": "altermagnetism and spin splitting", "method": {"name": "r²SCAN", "program": "dft", "known_error": "Its classing of a given order agreed with a second analysis for all 137 antiferromagnets in our tests, so it is as sure as the calculated order and structure."}, "notes": ["The remaining notes are on the crystal's structure and ground state.", "r²SCAN puts the magnetic metals Cr, Fe and Co too low in energy beside many of their compounds, so one that has been made can seem unstable, most of all where that element is among its competing phases.", "r²SCAN can give a metal moments that are too large, or that the real one lacks, and can choose the wrong order."], "values": {"is_altermagnet": false, "largest_spin_moment_within_a_sphere_μB": 2.55}, "structure": {"cell": {"a": 5.886, "c": 3.461}, "sites": [["Fe", "3f", 0.4098, 0, 0], ["Ni", "3g", 0.7491, 0, 0.5], ["Si", "1a", 0, 0, 0], ["Si", "2d", "1/3", "2/3", 0.5]], "relaxed_in": "r²SCAN", "starting_structure": "a calculated one from the Open Quantum Materials Database"}, "ground_state": {"method": "r²SCAN", "program": "dft", "energy_above_hull_meV_per_atom": 35, "magnetic_order": "antiferromagnetic"}, "notes_on_the_results": {"notes": ["In the calculated order, spins are parallel out to 3.08 Å, and opposed in all of the Fe–Fe pairs at 3.46 Å and in none at 4.18 Å. The real crystal's pattern can be another.", "It isn't an altermagnet, since a translation takes one spin's atoms to the other's, which makes the two spins' bands the same at every k-point. None of the orders that were searched is one."]}}